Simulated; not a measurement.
{"material": "amorphous Sn₅₂In₂₄Mg₂₄ oxide", "family": "amorphous oxide semiconductors", "design": {"base": "Sn", "second": "In", "second_percent": 24, "third": "Mg", "third_percent": 24, "fourth": null, "fourth_percent": 0}, "nominal_atomic_percent": {"In": 9.09, "Mg": 9.09, "O": 62.12, "Sn": 19.7}, "method": "One cell of this glass, which learned potentials quenched from the melt and DFT then relaxed. One cell's values scatter about the glass's. Springs kept the hot anions from pairing. So fast a quench leaves more disorder than a real glass has, and the composition may really crystallise or unmix. VASP then calculated the cells in r²SCAN+rVV10 at one k-point, without spin. A cell counts as relaxed if no force is over 0.15 eV/Å. A learned potential proposes how the ions follow a strain or a field, and directions in which it slides are pinned. That can leave one cell's modulus a fifth too high. The moduli are Voigt's averages, an upper bound. Neighbours are counted within 1.32 times the cation's usual distance to its three nearest anions, and their means are over the cations. The mean bond length averages each kind of bond's median. The formation energy is from the elements' crystals and molecules, whose runs had their own cutoff and k-meshes, with no correction. The electrons' responses are plain r²SCAN's. ε∞ is from our DFT code, by perturbation theory on a 3×3×3 mesh, with the cells as VASP had relaxed them. The ions' part of κ is VASP's, with Born charges from a finite field at one k-point. The spectrum is VASP's, of independent electrons on a 3×3×3 mesh, with the empty bands raised by HSE06's shift. Tauc's line is fitted where α is 30,000 to 200,000 per cm, and no gap is given where it ends well below the cells' lowest transitions. The index is at 633 nm, from our DFT code's ε∞, with that spectrum's dispersion.", "check_against_measurements": {"summary": "Against measurements on dense films and bulk glasses of oxides and oxynitrides, this method's mean error, and its root-mean-square error in a change, were: density 1% low and 5% (45 cases); Young's modulus 18% low and 21% (29 cases); index 1% high and 3% (34 cases); dielectric constant κ 3% low and 37% (76 cases); Tauc gap 13% low and 23% (31 cases, and 1 with no value). Over amorphous materials of all sorts, they were 1% high and 2% for 50 bond lengths, and 1% high and 13% for 53 coordination numbers. No formation energy or thermal conductivity was compared. Those cases had ε∞ from VASP's finite field at one k-point, so the index and κ with our DFT code's ε∞ haven't been compared with measurements.", "properties": {"density": {"bar": "met", "least_change_taken_as_resolved": "12%"}, "Young's modulus": {"bar": "missed, with an error in a change of 21% (23% among films), against a bar of 11% and 64% for predicting no change", "least_change_taken_as_resolved": "26%"}, "refractive index": {"bar": "missed, with an error in a change of 4.1% among films, against a bar of 3.5% and 19% for predicting no change", "least_change_taken_as_resolved": "7%"}, "dielectric constant κ": {"bar": "missed, with an error in a change of 37% (45% among films), against a bar of 15% and 90% for predicting no change", "least_change_taken_as_resolved": "57%"}, "mean bond length": {"bar": "missed, with an error in a change of 2.7% among films, against a bar of 2% and 22% for predicting no change", "least_change_taken_as_resolved": "4%"}, "mean coordination number": {"bar": "missed, with an error in a change of 13% (15% among films), against a bar of 10% and 69% for predicting no change", "least_change_taken_as_resolved": "17%"}}}, "atoms_in_the_cell": {"In": 10, "Mg": 9, "O": 62, "Sn": 19}, "density_g_per_cm3": 6.235, "youngs_modulus_gpa": 122.955, "mean_coordination": 5.816, "mean_bond_length_angstrom": 2.105, "formation_energy_ev_per_atom": -1.981, "static_dielectric_constant": 15.327, "refractive_index": 2.098, "bulk_modulus_gpa": 130.082, "shear_modulus_gpa": 45.794, "electronic_dielectric_constant": 4.187, "hse06_gap_between_levels_at_gamma_ev": 2.328, "failures": [], "structure_from_the_learned_potential": {"cubic_cell_side_angstrom": 10.734, "positions_angstrom": {"In": [[9.451, 7.008, 0.311], [8.501, 4.658, 7.5], [9.933, 7.593, 7.923], [5.274, 5.77, 4.939], [1.041, 6.58, 4.295], [6.557, 7.379, 8.153], [2.08, 7.403, 0.397], [8.682, 1.852, 1.896], [5.813, 6.871, 2.019], [3.118, 8.797, 3.336]], "Mg": [[8.273, 10.344, 3.887], [3.781, 4.195, 10.586], [2.539, 1.767, 8.117], [0.391, 9.66, 9.586], [10.46, 4.043, 4.41], [8.623, 5.198, 2.629], [8.091, 9.509, 10.368], [1.134, 1.234, 3.101], [3.434, 0.841, 5.494]], "O": [[3.286, 1.956, 3.773], [8.199, 7.515, 9.426], [7.697, 5.975, 1.076], [0.838, 2.449, 4.555], [10.187, 5.443, 1.374], [9.818, 9.167, 0.581], [1.29, 7.842, 2.414], [5.255, 7.215, 6.507], [7.047, 0.585, 2.589], [6.942, 1.387, 7.985], [6.745, 3.976, 6.403], [4.923, 8.474, 9.15], [3.906, 8.095, 1.452], [2.712, 6.458, 8.356], [1.497, 4.984, 5.629], [9.229, 8.546, 3.265], [3.28, 3.834, 8.631], [4.105, 4.325, 5.976], [2.324, 8.026, 5.198], [8.406, 3.59, 9.416], [7.624, 0.886, 5.396], [1.216, 2.966, 7.387], [5.841, 2.867, 3.932], [9.654, 1.577, 7.932], [1.433, 10.131, 3.946], [6.616, 8.58, 0.962], [9.274, 9.64, 8.499], [6.412, 5.313, 8.588], [3.749, 0.749, 9.34], [8.79, 0.972, 10.547], [0.658, 3.982, 9.726], [1.067, 0.928, 9.583], [9.869, 0.488, 2.967], [4.285, 0.297, 1.389], [1.272, 4.503, 3.08], [4.945, 7.821, 3.876], [3.885, 5.325, 3.487], [8.732, 3.368, 3.386], [3.995, 9.715, 6.884], [2.578, 9.195, 10.088], [10.4, 5.566, 7.738], [4.417, 1.726, 7.005], [0.359, 7.508, 9.834], [6.613, 9.617, 7.268], [4.609, 10.445, 4.346], [9.784, 5.861, 4.153], [9.983, 10.7, 5.82], [9.314, 3.335, 5.947], [1.172, 8.952, 7.758], [6.282, 10.654, 9.991], [7.396, 8.945, 4.945], [5.538, 3.114, 9.582], [7.092, 2.962, 0.919], [10.557, 2.554, 1.086], [2.434, 5.455, 0.484], [1.779, 0.582, 6.491], [1.466, 10.715, 1.554], [8.139, 6.708, 6.73], [10.359, 7.939, 5.77], [5.168, 5.396, 0.608], [7.092, 6.125, 3.801], [2.674, 2.788, 0.825]], "Sn": [[5.5, 8.943, 5.487], [8.373, 0.099, 7.155], [7.543, 2.812, 4.948], [5.203, 1.228, 3.024], [5.246, 0.171, 8.117], [6.82, 4.712, 10.518], [4.956, 9.383, 0.284], [0.96, 9.501, 5.829], [1.01, 4.224, 1.053], [2.588, 0.889, 0.243], [7.095, 1.859, 9.942], [5.053, 3.663, 7.615], [3.064, 8.361, 8.195], [8.581, 7.333, 4.801], [0.088, 1.824, 6.276], [2.794, 3.903, 4.353], [10.272, 2.309, 9.743], [1.565, 4.857, 7.89], [10.724, 9.483, 2.342]]}}, "structure_relaxed_by_dft": {"cubic_cell_side_angstrom": 10.712, "positions_angstrom": {"In": [[9.417, 7.007, 0.34], [8.49, 4.647, 7.478], [9.906, 7.573, 7.917], [5.298, 5.735, 4.953], [1.036, 6.58, 4.293], [6.534, 7.365, 8.141], [2.065, 7.382, 0.397], [8.668, 1.844, 1.887], [5.772, 6.828, 2.033], [3.117, 8.802, 3.321]], "Mg": [[8.25, 10.32, 3.879], [3.773, 4.172, 10.561], [2.532, 1.763, 8.101], [0.393, 9.638, 9.568], [10.451, 4.034, 4.401], [8.603, 5.184, 2.632], [8.084, 9.505, 10.342], [1.129, 1.247, 3.076], [3.418, 0.855, 5.472]], "O": [[3.286, 1.958, 3.746], [8.176, 7.477, 9.411], [7.669, 5.959, 1.09], [0.85, 2.442, 4.545], [10.162, 5.425, 1.375], [9.808, 9.164, 0.575], [1.291, 7.828, 2.416], [5.236, 7.197, 6.497], [7.028, 0.576, 2.579], [6.932, 1.392, 7.966], [6.721, 3.992, 6.369], [4.904, 8.458, 9.143], [3.894, 8.079, 1.438], [2.713, 6.453, 8.328], [1.501, 4.982, 5.615], [9.205, 8.523, 3.251], [3.265, 3.831, 8.613], [4.083, 4.318, 5.968], [2.327, 8.019, 5.185], [8.382, 3.59, 9.394], [7.593, 0.885, 5.382], [1.208, 2.96, 7.377], [5.831, 2.867, 3.919], [9.631, 1.568, 7.913], [1.437, 10.127, 3.943], [6.622, 8.544, 0.977], [9.244, 9.616, 8.488], [6.368, 5.294, 8.569], [3.739, 0.729, 9.308], [8.772, 0.968, 10.517], [0.644, 3.979, 9.705], [1.066, 0.922, 9.555], [9.846, 0.489, 2.969], [4.285, 0.286, 1.381], [1.285, 4.507, 3.071], [4.936, 7.811, 3.86], [3.94, 5.304, 3.46], [8.725, 3.357, 3.378], [3.983, 9.696, 6.865], [2.539, 9.189, 10.064], [10.379, 5.556, 7.707], [4.411, 1.731, 6.984], [0.343, 7.477, 9.819], [6.601, 9.596, 7.26], [4.6, 10.435, 4.337], [9.768, 5.846, 4.144], [9.951, 10.671, 5.801], [9.297, 3.326, 5.935], [1.16, 8.935, 7.745], [6.272, 10.631, 9.968], [7.385, 8.929, 4.95], [5.504, 3.09, 9.564], [7.067, 2.951, 0.924], [10.547, 2.531, 1.083], [2.433, 5.438, 0.475], [1.777, 0.581, 6.488], [1.472, 10.681, 1.557], [8.112, 6.69, 6.718], [10.331, 7.928, 5.763], [5.149, 5.38, 0.601], [7.091, 6.104, 3.806], [2.671, 2.764, 0.819]], "Sn": [[5.482, 8.922, 5.474], [8.353, 0.097, 7.135], [7.53, 2.809, 4.934], [5.19, 1.232, 3.009], [5.235, 0.174, 8.092], [6.809, 4.705, 10.496], [4.972, 9.353, 0.295], [0.956, 9.485, 5.818], [1.007, 4.214, 1.049], [2.587, 0.864, 0.234], [7.073, 1.857, 9.922], [5.038, 3.664, 7.603], [3.051, 8.358, 8.183], [8.563, 7.316, 4.794], [0.09, 1.817, 6.26], [2.808, 3.912, 4.329], [10.253, 2.301, 9.717], [1.561, 4.855, 7.869], [10.703, 9.466, 2.342]]}}, "run_times": ["r²SCAN response to a field in our DFT code, 4 runs (98 to 103 atoms): 24 to 41 s each on one H100."]}